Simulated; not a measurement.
{"reaction": "InMe2(hfac) → InMe2 + hfac", "what": "Loss of hfac from (hexafluoroacetylacetonato)dimethylindium as a radical, in the gas", "ligands": {"Me": "methyl", "hfac": "hexafluoroacetylacetonato"}, "about": "Each species is calculated as one uncharged molecule in vacuum, in its lowest form found, whatever its form in a real solid, liquid or vapour. Molecules are chosen to fill series, and some have never been made.", "series": ["Loss of hfac from MMe2(hfac) as a radical, in the gas", "Loss of X from InMe2X as a radical, in the gas", "Loss of hfac from In(hfac)Z2 as a radical, in the gas"], "method": {"program": "The DFT code, in Gaussian basis sets, with all electrons and scalar relativity (X2C).", "structures": "Shapes, conformers and spins were searched with the learned potential OrbMol-v2. The lowest few of each spin were then relaxed in PBE0-D3(BJ), which also gave the harmonic vibrations. That used x2c-TZVPPall on C and H, and the energies' basis on other atoms.", "energies": "Single points on those structures, each with a search for lower electronic states, in x2c-TZVPPall (quadruple zeta from K on) with added diffuse functions, and with no counterpoise correction. Open shells are unrestricted, and so is a singlet where that lowers it. Each species has the spin that is lowest in ωB97M-V, which is the main method. ωB97M(2) is a double hybrid.", "CCSD(T)": "On restricted Hartree–Fock orbitals, in x2c-TZVPPall, plus MP2's change on going to x2c-QZVPPall with added diffuse functions. Hf to Hg instead have cc-pwCVTZ-PP and cc-pwCVQZ-PP, with core potentials. The valence is correlated, with any shells just under it, and the rest is frozen. It isn't extrapolated to a complete basis.", "thermal_terms": "An ideal gas at 1 bar, of rigid rotors with PBE0-D3(BJ)'s unscaled harmonic vibrations. The entropy of modes under about 100 cm⁻¹ is damped by Grimme's formula. Only one conformer counts, so entropies and free energies of floppy molecules are rough. All the methods share these terms, and the spin–orbit shift.", "charges_and_bond_orders": "Intrinsic charges and spin populations come from the DFT code's own form of intrinsic atomic orbitals, and bond orders are Wiberg–Mayer indices in similar orbitals.", "spin_orbit_coupling": "Its shift is that of self-consistent two-component PBE0, in a triple-zeta basis with spin–orbit core potentials on heavy atoms. A light degenerate radical has its first-order lowering instead, and a free F, Cl or Br atom has its hydride's shift plus that lowering (an atom's from the DFT code's built-in PBE atom)."}, "check_against_measurements": "This reaction counts as unchecked, as the check had too few cases like it. On 36 measured main-group bond enthalpies (nearly all to H, halogens or alkyls, and none of them to Ga or In), ωB97M-V is off by a mean of 10 kJ/mol (3.1%), and passes the marks that were set beforehand.", "check_of_the_search": "Of 139 random reactions that were searched again, with 2.5 times the effort and other random starts, 0 of 263 species and 2 of 32 saddles came out over 4 kJ/mol lower. The largest fall in a barrier was 41 kJ/mol (13%). The reaction enthalpies moved by a mean of 0.1 kJ/mol (0.04%). That leaves out 1 whose repeat hadn't ended.", "products_less_reactants": {"enthalpy_at_298_K_kJ_per_mol": {"ωB97M-V": 431.2, "PBE0-D3(BJ)": 420.6, "r²SCAN-D4": 423.4, "ωB97M(2)": 436.1, "CCSD(T)": 430.9}, "agreement": "The 5 values agree on its sign. They span 16 kJ/mol, or 4% of ωB97M-V's.", "its_parts_kJ_per_mol": {"ωB97M-V electronic energy": 445.4, "spin–orbit shift": -0.5, "PBE0-D3(BJ) zero-point energy": -14.4, "heating to 298 K": 0.8}, "PBE0-D3(BJ)_entropy_at_298_K_J_per_mol_K": 203, "ωB97M-V_Gibbs_energy_at_1_bar_kJ_per_mol": {"298 K": 371, "500 K": 327, "700 K": 284}, "D3(BJ)_dispersion's_part_of_PBE0's_value_kJ_per_mol": 11.7}, "the_broken_bond_in_PBE0-D3(BJ)": {"ligand": "hfac", "binds": "by 2 of its 2 possible donor atoms", "distances_Å": {"In–O": [2.216, 2.216]}, "sum_of_those_bonds'_orders": 0.73, "ligand's_intrinsic_charge_e": -0.54, "ligand's_Bader_charge_e": -0.78, "electronic_energy_to_part_the_unrelaxed_fragments_kJ_per_mol": 488, "their_relaxation_afterwards_kJ_per_mol": {"the rest": -25, "the ligand": -30}}, "ceilings_on_the_rate": {"method": "A rough ceiling, as no path was searched: the equilibrium constant, times the rate at which the two products would rejoin if every collision of hard spheres 5 Å across did so, and at most kT/h. A barrier to rejoining, a change of spin or the need to line up makes the real rate lower, perhaps by powers of ten. It's the forward rate alone, in the high-pressure limit, so a small molecule at a reactor's pressure can be far slower, and a surface far faster. The rates aren't checked against measurements, and an error of 10 kJ/mol changes one 8-fold at 300 °C. The methods share their entropies, whose error can be tenfold too, and isn't in the spread.", "200 °C": {"log10_of_the_rate_per_s": {"ωB97M-V": -27.2, "PBE0-D3(BJ)": -26.0, "r²SCAN-D4": -26.3, "ωB97M(2)": -27.7, "CCSD(T)": -27.1}, "spread_across_methods_in_powers_of_ten": 1.7, "in_ωB97M-V": {"set_by": "the products' parting", "ΔH_kJ_per_mol": 430, "log10_of_the_prefactor_of_exp(−ΔH/RT)_per_s": 20.3}}, "300 °C": {"log10_of_the_rate_per_s": {"ωB97M-V": -18.8, "PBE0-D3(BJ)": -17.9, "r²SCAN-D4": -18.1, "ωB97M(2)": -19.3, "CCSD(T)": -18.8}, "spread_across_methods_in_powers_of_ten": 1.4, "in_ωB97M-V": {"set_by": "the products' parting", "ΔH_kJ_per_mol": 429, "log10_of_the_prefactor_of_exp(−ΔH/RT)_per_s": 20.3}}, "400 °C": {"log10_of_the_rate_per_s": {"ωB97M-V": -13.0, "PBE0-D3(BJ)": -12.2, "r²SCAN-D4": -12.4, "ωB97M(2)": -13.4, "CCSD(T)": -13.0}, "spread_across_methods_in_powers_of_ten": 1.2, "in_ωB97M-V": {"set_by": "the products' parting", "ΔH_kJ_per_mol": 428, "log10_of_the_prefactor_of_exp(−ΔH/RT)_per_s": 20.3}}}, "species": [{"species": "InMe2(hfac)", "name": "(hexafluoroacetylacetonato)dimethylindium", "formula": "C7H7F6InO2", "spin": "singlet", "starts_relaxed": {"by the learned potential": 24, "by DFT, until clearly higher": 3}, "in_PBE0-D3(BJ)": {"bonds_to_the_centre": [{"ligand": "Me", "count": 2, "distances_Å": {"In–C": 2.127}, "bond_order": 0.87, "relaxed_force_constant_N_per_m": 207, "ligand's_intrinsic_charge_e": -0.29}, {"ligand": "hfac", "count": 1, "binds": "by 2 of its 2 possible donor atoms", "distances_Å": {"In–O": [2.216, 2.216]}, "sum_of_those_bonds'_orders": 0.73, "ligand's_intrinsic_charge_e": -0.54}], "angles_degrees": {"C–In–C": [146], "C–In–O": [102, 103], "O–In–O": [82]}, "centre's_charge_e": {"intrinsic": 1.12, "Bader": 1.46}, "dipole_moment_D": 2.37, "highest_filled_level_eV": -7.58, "orbital_gap_eV": 4.89, "zero_point_energy_kJ_per_mol": 362.8, "entropy_at_298_K_J_per_mol_K": 598, "strongest_harmonic_infrared_bands_[cm⁻¹,km/mol]": [[1197, 470], [1239, 483], [1282, 414], [1548, 292], [1718, 522]], "atoms_Å": "In 0.000 0.000 0.000; C -2.088 0.152 0.381; H -2.278 0.828 1.214; H -2.613 0.522 -0.498; H -2.469 -0.837 0.633; C 1.779 1.021 -0.565; H 1.637 1.566 -1.497; H 2.073 1.726 0.212; H 2.574 0.288 -0.698; F 1.726 -4.370 2.942; C 1.431 -3.071 2.980; F 2.516 -2.417 3.393; F 0.470 -2.896 3.889; C 0.970 -2.516 1.618; O 0.702 -1.297 1.654; C 0.905 -3.398 0.541; C 0.501 -3.016 -0.736; C 0.473 -4.093 -1.839; F -0.762 -4.210 -2.326; F 0.858 -5.293 -1.405; F 1.281 -3.740 -2.838; O 0.143 -1.892 -1.146; H 1.180 -4.426 0.705"}}, {"species": "InMe2", "name": "dimethylindium", "formula": "C2H6In", "spin": "doublet", "⟨S²⟩_in_ωB97M-V": 0.754, "starts_relaxed": {"by the learned potential": 16, "by DFT, until clearly higher": 1}, "in_PBE0-D3(BJ)": {"bonds_to_the_centre": [{"ligand": "Me", "count": 2, "distances_Å": {"In–C": 2.196}, "bond_order": 0.87, "relaxed_force_constant_N_per_m": 154, "ligand's_intrinsic_charge_e": -0.31}], "angles_degrees": {"C–In–C": [118]}, "centre's_charge_e": {"intrinsic": 0.63, "Bader": 0.77}, "centre's_intrinsic_spin_population": 0.71, "dipole_moment_D": 0.25, "highest_filled_level_eV": -4.88, "orbital_gap_eV": 2.68, "zero_point_energy_kJ_per_mol": 181.3, "entropy_at_298_K_J_per_mol_K": 340, "strongest_harmonic_infrared_bands_[cm⁻¹,km/mol]": [[467, 48], [718, 47], [3043, 39], [3134, 24], [3164, 14]], "atoms_Å": "In 0.000 0.000 0.000; C 1.225 0.946 -1.559; H 1.843 1.720 -1.097; H 1.878 0.186 -1.992; H 0.613 1.384 -2.345; C 0.968 -0.555 1.892; H 0.259 -0.539 2.718; H 1.372 -1.564 1.794; H 1.788 0.138 2.093"}}, {"species": "hfac", "name": "the neutral radical of the hexafluoroacetylacetonato ligand", "formula": "C5HF6O2", "smiles": "[O]C(=CC(=O)C(F)(F)F)C(F)(F)F", "spin": "doublet", "⟨S²⟩_in_ωB97M-V": 0.775}], "run_times": ["search over shapes, conformers and spins, with the learned potential OrbMol-v2, 3 runs (9 to 23 atoms): 23 to 142 s each on 4 vCPUs (AMD EPYC).", "PBE0-D3(BJ) relaxations and vibrations, in the DFT code (23 atoms): 614 s on 16 vCPUs (AMD EPYC).", "single points in four functionals, with PBE0's charges and bond orders, in the DFT code (23 atoms): 183 s on 16 vCPUs (AMD EPYC).", "PBE0-D3(BJ) relaxations and vibrations, in the DFT code (9 atoms): 76 s on 4 vCPUs (AMD EPYC).", "single points in four functionals, with PBE0's charges and bond orders, in the DFT code (9 atoms): 70 s on 4 vCPUs (AMD EPYC).", "PBE0-D3(BJ) relaxations and vibrations, in the DFT code (14 atoms): 222 s on 8 vCPUs (AMD EPYC).", "single points in four functionals, with PBE0's charges and bond orders, in the DFT code (14 atoms): 73 s on 8 vCPUs (AMD EPYC).", "PBE0 single points without and with spin–orbit coupling, in the DFT code, 2 runs (14 to 23 atoms): 44 to 154 s each on 8 vCPUs (AMD EPYC).", "CCSD(T) in a triple-zeta basis, and MP2 in a quadruple-zeta one, in the DFT code (23 atoms): 47 s on one H200.", "PBE0 single points without and with spin–orbit coupling, in the DFT code (9 atoms): 22 s on 4 vCPUs (AMD EPYC).", "CCSD(T) in a triple-zeta basis, and MP2 in a quadruple-zeta one, in the DFT code (9 atoms): 49 s on 8 vCPUs (AMD EPYC).", "CCSD(T) in a triple-zeta basis, and MP2 in a quadruple-zeta one, in the DFT code (14 atoms): 47 s on one H100.", "PBE0-D3(BJ) single points of the two unrelaxed fragments, in the DFT code (14 atoms): 22 s on 8 vCPUs (AMD EPYC)."]}